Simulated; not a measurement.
{"formula": "Y2CuGe2", "space_group": "C2/m", "property": "plasma frequency and Fermi velocity", "method": {"name": "r²SCAN", "program": "The DFT code and BoltzTraP2 26.3.1", "known_error": "In our tests on 28 metals, its plasma frequencies missed the measured ones by 13% in the median and were mostly too high, most of all in the magnets Fe and FeSn, at 1.7 and 2.6 times the measured."}, "notes": ["BoltzTraP2 interpolated the bands from 2130 irreducible k-points. The sums over the Fermi surface are at 300 K, without spin–orbit coupling. The plasma frequency is Drude's, unscreened. All electrons are taken to have one mean free path λ, which isn't calculated. Correlations that make electrons heavier are left out.", "These are the figures of the magnetic order that is given, and can change much with that order.", "The remaining notes are on the crystal's structure and ground state.", "r²SCAN can give a metal moments that are too large, or that the real one lacks, and can choose the wrong order."], "caution": "The crystal's structure or ground state is in some doubt; see the notes after the results.", "values": {"plasma_frequency_eV": 2.45, "rms_fermi_velocity_1e5_m_per_s": 3.22, "resistivity_times_mean_free_path_1e-16_ohm_m2": 30.7, "lowest_plasma_frequency_eV": 2.1, "highest_plasma_frequency_eV": 2.71, "resistivity_times_mean_free_path_along_best_axis_1e-16_ohm_m2": 26.8, "resistivity_times_mean_free_path_along_worst_axis_1e-16_ohm_m2": 42.4, "spin_polarisation_of_current_percent": 18}, "structure": {"cell": {"a": 10.571, "b": 4.227, "c": 10.252, "beta": 118.17}, "sites": [["Y", "4i", 0.0073, 0, 0.3291], ["Y", "4i", 0.1878, 0, 0.1035], ["Cu", "4i", 0.2788, 0, 0.6461], ["Ge", "4i", 0.354, 0, 0.4325], ["Ge", "4i", 0.4826, 0, 0.1189]], "relaxed_in": "r²SCAN", "starting_structure": "a calculated one from the Alexandria database"}, "ground_state": {"method": "r²SCAN", "program": "dft", "energy_above_hull_meV_per_atom": 47, "magnetic_order": "ferromagnetic", "kind_of_order_is_decided_in_this_method": false}, "notes_on_the_results": {"notes": ["The plasma frequency is 2.71 eV at 7° from a, 2.50 along b and 2.10 at 7° from the normal to the ab plane, with a root mean square of 2.45.", "The resistivity times λ is 26.8 × 10⁻¹⁶ Ω m² along b, 27.1 at 16° from a and 42.4 at 16° from the normal to the ab plane, with a harmonic mean of 30.7.", "The mean plasma frequency is 1.88 eV for the majority spin and 1.57 eV for the minority spin, which add in squares. In these sums the two spins have 0.13 and 0.32 states per eV and atom, with root-mean-square velocities of 4.54 and 2.45 × 10⁵ m/s. With one relaxation time, the current's spin polarisation is 18%, in favour of the majority spin.", "The remaining notes are on the crystal's structure and ground state.", "The magnetic order is undecided, since the lowest states are too close to rank with confidence."]}, "run_times": {"this_property": ["r²SCAN single point with band energies, 9 runs (10 atoms, 512 k-points, spin-polarised): from 38 s (bands at 128 k-points) to 68 s (bands at 710 k-points) on 16 vCPUs (AMD EPYC), summing to 8.1 min.", "BoltzTraP2, band interpolation and Boltzmann transport, 4 runs (10 atoms, 11 bands): from 4 s (128 irreducible k-points) to 26 s (2,130 irreducible k-points) on 4 vCPUs (AMD EPYC), summing to 42 s.", "Together these used 2.2 vCPU-hours."]}}